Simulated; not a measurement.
{"formula": "Na2MgMoO4", "space_group": "P2/m", "property": "relaxed structure and formation energy", "method": {"name": "r²SCAN+U (U = 2.7 eV on Mo)", "program": "our DFT code", "known_error": "On oxides and halides with a U in our tests, it missed measured formation enthalpies by 0.03 eV per atom and volumes by 1% on average. Its competing phases and elements may have used any of our builds. Put on one zero, their energies agreed within 0.13 meV per atom in nine of ten, but about one magnetic run in fifty ended in another state."}, "notes": ["A learned potential took the relaxation's first steps, and DFT finished it. No distortion of lower symmetry was looked for, except any that an order of spins or orbitals brings, so the crystal may be unstable against one.", "The hull is built from a list of measured and predicted phases of these elements, in the same method. Most of those were relaxed by a learned potential and then loosely by DFT, which in a few left the potential's cell as it was.", "The energies of the metals with a U, and of O₂, F₂ and Cl₂, each have a shift that is fitted to measured formation enthalpies.", "A label such as Na1 counts that element's sites, in the structure's order.", "The formation energy is relative to bcc Na, hcp Mg, Mo's fitted energy and O₂'s fitted energy.", "Our list of phases has no other structure of this formula, so none was compared.", "In r²SCAN+U, our DFT code puts Mo₂O₃, of which our lists have no measured sample, 0.2 eV per Mo below a mixture of Mo and MoO₂, with the metal at its fitted energy. VASP, whose U acts on other orbitals, puts it 0.1 eV above. So the energy of a reaction in which trivalent Mo changes its valence is unsure by a few tenths of an eV per Mo, which can bear on the energy above the hull.", "Its gap is called direct or indirect in the zone of the magnetic cell, which is twice as large as the crystal's primitive cell and folds its bands.", "The gap in r²SCAN+U may be too narrow, but a U on Mo or W can also open a gap in a crystal that is really a metal.", "r²SCAN+U can choose the wrong magnetic order, or give one to a crystal that really has none."], "caution": "Some of these results are doubtful; see the notes after them.", "structure": {"cell": {"a": 5.339, "b": 3.076, "c": 5.64, "beta": 108.07}, "sites": [["Na", "1a", 0, 0, 0], ["Na", "1e", 0.5, 0.5, 0], ["Mg", "1f", 0, 0.5, 0.5], ["Mo", "1g", 0.5, 0, 0.5], ["O", "2m", 0.2462, 0, 0.6973], ["O", "2n", 0.2653, 0.5, 0.287]], "relaxed_in": "r²SCAN+U (U = 2.7 eV on Mo)", "before_relaxation": {"source": "a calculated one from the Alexandria database", "space_group": "P2/m", "cell": {"a": 5.405, "b": 3.17, "c": 5.714, "beta": 108.24}, "sites": [["Na", "1a", 0, 0, 0], ["Na", "1e", 0.5, 0.5, 0], ["Mg", "1f", 0, 0.5, 0.5], ["Mo", "1g", 0.5, 0, 0.5], ["O", "2m", 0.2439, 0, 0.6978], ["O", "2n", 0.2688, 0.5, 0.2916]]}}, "values": {"formation_energy_eV_per_atom": -2.247, "energy_above_hull_meV_per_atom": 18, "band_gap_eV": 1.21, "gap_is_direct": false, "least_direct_gap_eV": 1.32, "density_g_per_cm3": 4.34, "volume_Å3_per_atom": 11.01, "magnetic_order": "antiferromagnetic", "kind_of_order_is_decided_in_this_method": true, "net_moment_μB_per_formula_unit": 0.0, "dimensions_of_bonding": 3, "is_polar": false, "nearest_neighbours_Å": {"Mo–O": 2.0, "Mg–O": 2.1, "Na–O": 2.33}, "neighbours": {"Na1": "6 O (4 at 2.36 and 2 at 2.46 Å) [NaO₆ octahedron, angles 81 to 99°]", "Na2": "6 O (2 at 2.33 and 4 at 2.38 Å) [NaO₆ octahedron, angles 79 to 101°]", "Mg": "6 O (4 at 2.10 and 2 at 2.12 Å) [MgO₆ octahedron, angles 83 to 97°]", "Mo": "6 O (2 at 2.00 and 4 at 2.11 Å) [MoO₆ octahedron, angles 86 to 94°]", "O1": "1 Mo at 2.00 Å, 2 Mg at 2.10 Å and 3 Na (2 at 2.38 and 1 at 2.46 Å)", "O2": "2 Mo at 2.11 Å, 1 Mg at 2.12 Å and 3 Na (1 at 2.33 and 2 at 2.36 Å)"}, "shortest_distances_of_other_pairs_Å": {"Na–Na": 3.08, "Mg–Mg": 3.08, "Mo–Mo": 3.08, "Mg–Mo": 3.08, "Na–Mg": 3.21, "Na–Mo": 3.21}, "lowest_mixture_of_other_formulas": [{"formula": "Na4MoO5", "space_group": "P-1", "share_of_atoms": 0.417, "formation_energy_eV_per_atom": -2.021}, {"formula": "NaMoO2", "space_group": "R-3m", "share_of_atoms": 0.333, "formation_energy_eV_per_atom": -1.982, "structure_is_from": "the Materials Project"}, {"formula": "MgO", "space_group": "Fm-3m", "share_of_atoms": 0.25, "formation_energy_eV_per_atom": -3.047, "structure_is_from": "the Materials Project"}], "energy_above_that_mixture_meV_per_atom": 18}, "notes_on_the_results": {"notes": ["Through its 6 O, Na1 shares edges with 6 Na, 4 Mg and 2 Mo, and corners with 6 Mo. Through its 6 O, Na2 shares edges with 6 Na, 2 Mg and 4 Mo, and corners with 6 Mg. Through its 6 O, Mg shares edges with 6 Na, 2 Mg and 4 Mo, and corners with 6 Na. Through its 6 O, Mo shares edges with 6 Na, 4 Mg and 2 Mo, and corners with 6 Na.", "Occupations of the d shells' natural orbitals, out of 1 for each spin, with U = 2.7 eV on Mo: Mo, majority 0.99, 0.97, 0.37, 0.34, 0.29 and minority 0.35, 0.31, 0.22, 0.18, 0.16.", "The electrons with a U may settle in several states, and this is the lowest that a search found in this cell.", "A U works against bonds between atoms of Mo or W, and favours moments in their place. In our tests the U stretched the Mo–Mo pairs of four halides 0.6 to 0.7 Å beyond their measured lengths, which r²SCAN alone missed by 0.2 to 0.3. It stretched two other crystals' by 0.2, and left several as they were. In this crystal, atoms of Mo or W have moments, and their polyhedra share edges or faces. Not all such neighbours really bond. But if these do, their moments, their couplings and the gap may be false, and a form with shorter bonds may be more stable. An oxide may also seem much more stable than it is: of 36 with such moments, the U lowered the energy above the hull in 28, and by over 100 meV per atom in 11."]}, "run_times": {"relaxation_and_ground_state": ["The learned potential PET-MAD, first guess at the structure, which DFT may not use (8 atoms): 9 s on 4 vCPUs (AMD EPYC).", "Our DFT code, r²SCAN+U single point, 15 runs: from 7 s (8 atoms, 200 k-points, light settings) to 33 s (8 atoms, 420 k-points, spin-polarised) on 4 vCPUs (Intel Xeon), summing to 3.9 min.", "Our DFT code, r²SCAN+U single point, 13 runs (spin-polarised): from 6 s (16 atoms, 100 k-points, light settings) to 20 s (32 atoms, 60 k-points, light settings) on 16 vCPUs (Intel Xeon), summing to 2.3 min.", "Our DFT code, r²SCAN+U search for the lowest filling of the orbitals, 2 runs (spin-polarised, light settings): 17 s (16 atoms, 16 k-points) and 83 s (8 atoms, 45 k-points) on 4 vCPUs (Intel Xeon).", "Our DFT code, r²SCAN+U relaxation, 4 runs (spin-polarised): from 6 s (8 atoms, 200 k-points, 2 steps) to 21 s (32 atoms, 24 k-points, 6 steps) on 16 vCPUs (Intel Xeon), summing to 51 s.", "Our DFT code, r²SCAN+U single point with band energies, 2 runs (16 atoms, 6×6×6 k-mesh, spin-polarised): 14 s (bands at 37 k-points) and 20 s (bands at 116 k-points) on 16 vCPUs (Intel Xeon).", "Together these used 82 vCPU-minutes."]}}